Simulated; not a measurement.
{"series": "The ions of ZrCl₃₋ₙ(OEt)ₙ, in the gas", "what_changes": "the number of Cl ligands that OEt replaces, n", "about": "These values are gathered from the members' own records, and the series may have further members that aren't given here. A pair of members is compared in the methods that have both. The methods disagree on it if two put it in opposite orders, each by more than any stated margin, and it's otherwise too close to tell if one is within that margin. Signs are counted likewise. A percentage is null where the mean size is within the margin. Agreement between methods doesn't show that they're right.", "quantities": [{"quantity": "the vertical ionisation energy, in eV", "methods_and_checks": ["Single points in PySCF, in a triple-zeta basis with diffuse functions (quadruple zeta for CCSD(T)), on ωB97X-D3(BJ) structures, with a shared spin–orbit shift and, unless the value is vertical, zero-point energy. A member may never have been made. The check that follows covers only the members that are marked as within it. On 24 measured vertical ionisation energies of transition metals' compounds (d⁰ and d¹⁰ halides and oxides, metallocenes and two carbonyls), ωB97M-V is off by a mean of 0.22 eV (2.3%), which passes the limit of 5% that was set beforehand, as do its trends."], "members": [{"member": "ZrCl3", "note": "It's within the check.", "ωB97M-V": 8.09, "PBE0-D3(BJ)": 8.06, "r²SCAN-D4": 8.0, "B2GP-PLYP-D3(BJ)": 8.03, "CCSD(T)": 8.08}, {"member": "ZrCl2(OEt)", "ωB97M-V": 7.31, "PBE0-D3(BJ)": 7.29, "r²SCAN-D4": 7.24, "B2GP-PLYP-D3(BJ)": 7.24, "CCSD(T)": 7.3}, {"member": "Zr(OEt)3", "ωB97M-V": 5.96, "PBE0-D3(BJ)": 5.97, "r²SCAN-D4": 5.97, "B2GP-PLYP-D3(BJ)": 5.9}], "agreement": {"margin": 0.05, "all methods": {"on_each_member's_sign": {"agree": 3, "disagree": 0}, "on_each_pair's_order": {"agree": 3, "disagree": 0}}, "PBE0-D3(BJ) against ωB97M-V": {"on_each_member's_sign": {"agree": 3, "disagree": 0}, "on_each_pair's_order": {"agree": 3, "disagree": 0}, "mean_difference": -0.0133, "mean_absolute_difference_as_percent_of_the_mean_size": 0.3, "mean_absolute_difference_in_changes_between_members_as_percent_of_their_mean_size": 1.9}, "r²SCAN-D4 against ωB97M-V": {"on_each_member's_sign": {"agree": 3, "disagree": 0}, "on_each_pair's_order": {"agree": 3, "disagree": 0}, "mean_difference": -0.05, "mean_absolute_difference_as_percent_of_the_mean_size": 0.8, "mean_absolute_difference_in_changes_between_members_as_percent_of_their_mean_size": 4.7}, "B2GP-PLYP-D3(BJ) against ωB97M-V": {"on_each_member's_sign": {"agree": 3, "disagree": 0}, "on_each_pair's_order": {"agree": 3, "disagree": 0}, "mean_difference": -0.0633, "mean_absolute_difference_as_percent_of_the_mean_size": 0.9, "mean_absolute_difference_in_changes_between_members_as_percent_of_their_mean_size": 0.5}, "CCSD(T) against ωB97M-V": {"on_each_member's_sign": {"agree": 2, "disagree": 0}, "on_each_pair's_order": {"agree": 1, "disagree": 0}, "mean_difference": -0.01, "mean_absolute_difference_as_percent_of_the_mean_size": 0.1, "mean_absolute_difference_in_changes_between_members_as_percent_of_their_mean_size": 0.0}}}, {"quantity": "the adiabatic ionisation energy, in eV", "methods_and_checks": ["Single points in PySCF, in a triple-zeta basis with diffuse functions (quadruple zeta for CCSD(T)), on ωB97X-D3(BJ) structures, with a shared spin–orbit shift and, unless the value is vertical, zero-point energy. A member may never have been made. Each ion has the lowest form that any start reached. Other isomers weren't searched for, and may lie lower. The check that follows covers only the members that are marked as within it. On 23 measured adiabatic ionisation energies of transition metals' compounds (small oxides, carbonyls, Cp compounds and three monofluorides), ωB97M-V is off by a mean of 0.22 eV (2.9%), which passes the limit of 5% that was set beforehand, as do its trends."], "members": [{"member": "ZrCl3", "ωB97M-V": 7.89, "PBE0-D3(BJ)": 7.81, "r²SCAN-D4": 7.77, "B2GP-PLYP-D3(BJ)": 7.83, "CCSD(T)": 7.88}, {"member": "ZrCl2(OEt)", "ωB97M-V": 7.08, "PBE0-D3(BJ)": 7.02, "r²SCAN-D4": 6.99, "B2GP-PLYP-D3(BJ)": 7.01, "CCSD(T)": 7.08}, {"member": "Zr(OEt)3", "ωB97M-V": 5.74, "PBE0-D3(BJ)": 5.72, "r²SCAN-D4": 5.72, "B2GP-PLYP-D3(BJ)": 5.67}], "agreement": {"margin": 0.05, "all methods": {"on_each_member's_sign": {"agree": 3, "disagree": 0}, "on_each_pair's_order": {"agree": 3, "disagree": 0}}, "PBE0-D3(BJ) against ωB97M-V": {"on_each_member's_sign": {"agree": 3, "disagree": 0}, "on_each_pair's_order": {"agree": 3, "disagree": 0}, "mean_difference": -0.0533, "mean_absolute_difference_as_percent_of_the_mean_size": 0.8, "mean_absolute_difference_in_changes_between_members_as_percent_of_their_mean_size": 2.8}, "r²SCAN-D4 against ωB97M-V": {"on_each_member's_sign": {"agree": 3, "disagree": 0}, "on_each_pair's_order": {"agree": 3, "disagree": 0}, "mean_difference": -0.0767, "mean_absolute_difference_as_percent_of_the_mean_size": 1.1, "mean_absolute_difference_in_changes_between_members_as_percent_of_their_mean_size": 4.7}, "B2GP-PLYP-D3(BJ) against ωB97M-V": {"on_each_member's_sign": {"agree": 3, "disagree": 0}, "on_each_pair's_order": {"agree": 3, "disagree": 0}, "mean_difference": -0.0667, "mean_absolute_difference_as_percent_of_the_mean_size": 1.0, "mean_absolute_difference_in_changes_between_members_as_percent_of_their_mean_size": 0.5}, "CCSD(T) against ωB97M-V": {"on_each_member's_sign": {"agree": 2, "disagree": 0}, "on_each_pair's_order": {"agree": 1, "disagree": 0}, "mean_difference": -0.005, "mean_absolute_difference_as_percent_of_the_mean_size": 0.1, "mean_absolute_difference_in_changes_between_members_as_percent_of_their_mean_size": 1.2}}}, {"quantity": "the adiabatic electron affinity, in eV", "methods_and_checks": ["Single points in PySCF, in a triple-zeta basis with diffuse functions (quadruple zeta for CCSD(T)), on ωB97X-D3(BJ) structures, with a shared spin–orbit shift and, unless the value is vertical, zero-point energy. A member may never have been made. Each ion has the lowest form that any start reached. Other isomers weren't searched for, and may lie lower. The check that follows covers only the members that are marked as within it. On 36 measured adiabatic electron affinities of transition metals' compounds (mostly oxides and carbonyls, with only two halides), ωB97M-V is off by a mean of 0.20 eV (9.8%), which passes the limit of 12% that was set beforehand, as do its trends."], "members": [{"member": "ZrCl3", "note": "The methods disagree on the spin of ZrCl3⁻: the triplet is lower in PBE0-D3(BJ), by up to 0.02 eV. The relaxed ZrCl3⁻ is taken as the singlet in every method. In the reference determinant of B2GP-PLYP-D3(BJ), ZrCl3⁻ is a mixture of spins (⟨S²⟩ is 0.62, against 0.00 for a pure singlet), which makes B2GP-PLYP-D3(BJ) less sure.", "ωB97M-V": 1.42, "PBE0-D3(BJ)": 1.29, "r²SCAN-D4": 1.28, "B2GP-PLYP-D3(BJ)": 1.3, "CCSD(T)": 1.45}, {"member": "ZrCl2(OEt)", "ωB97M-V": 0.94, "PBE0-D3(BJ)": 0.79, "r²SCAN-D4": 0.73, "B2GP-PLYP-D3(BJ)": 0.9, "CCSD(T)": 1.02}, {"member": "Zr(OEt)3", "ωB97M-V": 0.26, "PBE0-D3(BJ)": 0.2, "r²SCAN-D4": 0.18, "B2GP-PLYP-D3(BJ)": 0.3}], "agreement": {"margin": 0.05, "all methods": {"on_each_member's_sign": {"agree": 3, "disagree": 0}, "on_each_pair's_order": {"agree": 3, "disagree": 0}}, "PBE0-D3(BJ) against ωB97M-V": {"on_each_member's_sign": {"agree": 3, "disagree": 0}, "on_each_pair's_order": {"agree": 3, "disagree": 0}, "mean_difference": -0.113, "mean_absolute_difference_as_percent_of_the_mean_size": 13.0, "mean_absolute_difference_in_changes_between_members_as_percent_of_their_mean_size": 7.8}, "r²SCAN-D4 against ωB97M-V": {"on_each_member's_sign": {"agree": 3, "disagree": 0}, "on_each_pair's_order": {"agree": 3, "disagree": 0}, "mean_difference": -0.143, "mean_absolute_difference_as_percent_of_the_mean_size": 16.4, "mean_absolute_difference_in_changes_between_members_as_percent_of_their_mean_size": 11.2}, "B2GP-PLYP-D3(BJ) against ωB97M-V": {"on_each_member's_sign": {"agree": 3, "disagree": 0}, "on_each_pair's_order": {"agree": 3, "disagree": 0}, "mean_difference": -0.04, "mean_absolute_difference_as_percent_of_the_mean_size": 7.6, "mean_absolute_difference_in_changes_between_members_as_percent_of_their_mean_size": 13.8}, "CCSD(T) against ωB97M-V": {"on_each_member's_sign": {"agree": 2, "disagree": 0}, "on_each_pair's_order": {"agree": 1, "disagree": 0}, "mean_difference": 0.055, "mean_absolute_difference_as_percent_of_the_mean_size": 4.7, "mean_absolute_difference_in_changes_between_members_as_percent_of_their_mean_size": 10.4}}}, {"quantity": "the peak of the total cross section for ionisation by electrons, in Å²", "methods_and_checks": ["The binary-encounter-Bethe (BEB) model, on PySCF's Hartree–Fock orbitals with its threshold moved to DFT's ionisation energy, or on G₀W₀'s levels from ωB97X-D3(BJ). Both have core potentials beyond Ne. On 1 measured peak cross section of a transition metal's compound, BEB on Hartree–Fock's levels is off by 0.30 Å² (2.0%), but that is too few to judge."], "members": [{"member": "ZrCl3", "BEB on Hartree–Fock's levels": 13.1, "BEB on G₀W₀'s levels": 14.7}, {"member": "ZrCl2(OEt)", "BEB on Hartree–Fock's levels": 16.8, "BEB on G₀W₀'s levels": 19.1}, {"member": "Zr(OEt)3", "BEB on Hartree–Fock's levels": 25.0, "BEB on G₀W₀'s levels": 28.9}], "agreement": {"BEB on G₀W₀'s levels against BEB on Hartree–Fock's levels": {"on_each_member's_sign": {"agree": 3, "disagree": 0}, "on_each_pair's_order": {"agree": 3, "disagree": 0}, "mean_difference": 2.6, "mean_absolute_difference_as_percent_of_the_mean_size": 14.2, "mean_absolute_difference_in_changes_between_members_as_percent_of_their_mean_size": 19.3}}}, {"quantity": "the mean static electronic polarisability, in Å³", "methods_and_checks": ["ωB97M-V without its VV10 term, in PySCF, with all electrons in x2c-TZVPPall and diffuse functions. The polarisability is the electronic part alone, from the dipole in small static fields. The check that follows covers only the members that are marked as within it. On 16 measured polarisabilities (of hydrides, halides, three metallocenes and OsO4), ωB97M-V is off by a mean of 0.31 Å³ (3.6%), which passes the limit of 6% that was set beforehand, as do its trends."], "members": [{"member": "ZrCl3", "ωB97M-V": 12.7}, {"member": "ZrCl2(OEt)", "ωB97M-V": 15.6}, {"member": "Zr(OEt)3", "ωB97M-V": 21.8}]}]}